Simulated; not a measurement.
{"material": "amorphous P₁₅Ge₅Te₄₇S₃₃", "nominal_atomic_percent": {"Ge": 5.0, "P": 15.0, "S": 33.0, "Te": 47.0}, "how_its_cells_were_made": "A learned potential (a NEP) cooled 6 melts of about 100 atoms (starting temperature 1200 K) at 0.7 K/ps, under 0.3 GPa, and another, PET-MAD, annealed them. VASP, in r²SCAN+rVV10 without spin, then relaxed each glass's atoms and volume at 0 K. The melts were cooled under a load, which was chosen to bring six trial glasses near their measured densities. So fast a quench leaves more disorder than a real glass has, and the composition may really crystallise or unmix.", "caution": "Some of these results are doubtful; see the notes after them.", "cell": "Number 2 of 6. One cell's values scatter about the glass's.", "atoms_in_the_cell": {"Ge": 5, "P": 16, "S": 34, "Te": 48}, "structure": {"method": "A learned potential's quench, last relaxed in r²SCAN+rVV10 by our DFT code.", "cubic_cell_side_angstrom": 14.71, "positions_angstrom": {"Ge": [[7.98, 13.16, 12.79], [3.97, 9.94, 6.94], [11.27, 12.49, 13.82], [9.6, 6.17, 0.26], [13.09, 6.56, 1.08]], "P": [[11.48, 9.21, 14.24], [7.6, 14.19, 1.27], [6.21, 1.27, 1.26], [11.2, 14.17, 2.03], [11.69, 2.15, 3.33], [6.41, 10.53, 4.66], [6.66, 13.39, 3.16], [6.02, 7.45, 5.82], [2.88, 8.51, 12.02], [6.92, 2.02, 13.95], [8.55, 0.43, 10.13], [0.83, 9.25, 11.39], [6.29, 2.16, 8.11], [3.22, 11.16, 10.14], [7.01, 4.2, 14.48], [8.41, 11.88, 9.86]], "S": [[7.78, 13.83, 4.71], [9.86, 13.51, 9.82], [6.43, 8.5, 3.99], [6.55, 13.02, 14.51], [4.98, 1.98, 12.98], [6.61, 11.28, 2.68], [7.22, 2.45, 2.69], [6.56, 3.05, 6.39], [8.45, 11.16, 11.9], [5.97, 8.93, 7.36], [14.52, 6.52, 14.16], [9.37, 2.0, 10.94], [4.35, 11.02, 4.99], [1.19, 10.55, 9.8], [6.9, 14.32, 11.17], [3.99, 11.77, 8.31], [4.75, 14.12, 3.23], [12.03, 8.5, 1.45], [4.11, 9.27, 10.49], [12.63, 0.18, 3.47], [10.09, 7.82, 13.48], [8.53, 6.69, 2.0], [10.32, 10.87, 0.34], [11.51, 4.97, 0.68], [4.6, 1.02, 8.35], [10.45, 1.45, 1.72], [2.17, 8.78, 6.89], [8.81, 4.63, 13.5], [9.76, 10.41, 9.14], [7.92, 0.74, 8.16], [12.55, 13.89, 0.37], [3.47, 12.51, 11.5], [6.41, 3.36, 9.83], [9.85, 14.18, 13.4]], "Te": [[11.14, 12.08, 5.62], [11.36, 4.28, 6.35], [1.5, 6.6, 9.13], [3.48, 0.4, 14.05], [13.83, 13.09, 8.29], [12.88, 2.55, 8.61], [4.6, 0.14, 5.85], [4.46, 4.73, 9.26], [2.65, 2.91, 10.49], [7.74, 7.13, 10.08], [0.86, 13.11, 0.8], [2.27, 1.82, 1.38], [2.47, 7.45, 4.26], [12.11, 7.63, 10.82], [13.64, 11.64, 2.62], [10.16, 5.82, 10.15], [1.12, 10.66, 3.94], [13.95, 2.33, 14.68], [9.93, 2.25, 5.16], [2.85, 11.8, 2.03], [3.47, 3.35, 3.77], [14.05, 6.61, 7.33], [0.8, 4.85, 11.14], [0.2, 10.7, 13.47], [5.64, 4.36, 2.38], [8.19, 6.34, 6.45], [13.74, 6.26, 3.6], [6.62, 7.42, 12.59], [4.88, 8.47, 0.84], [1.15, 3.74, 6.91], [10.93, 5.8, 3.92], [0.57, 2.02, 4.91], [3.3, 10.12, 14.02], [12.53, 1.24, 11.13], [3.42, 5.27, 5.88], [12.03, 3.33, 13.01], [12.83, 8.82, 8.46], [5.2, 5.11, 12.94], [1.18, 4.35, 0.2], [1.94, 14.37, 5.76], [12.88, 11.91, 11.88], [0.52, 0.69, 11.73], [12.09, 0.33, 7.19], [1.13, 0.09, 9.01], [3.2, 6.47, 1.69], [9.02, 10.81, 6.84], [10.04, 8.1, 5.38], [12.76, 9.93, 4.88]]}}, "density": {"method": "The volume that VASP's r²SCAN+rVV10 gave after the learned potential's quench.", "known_error": "It was about 4% under the measured density in 32 chalcogenide glasses and films.", "g_per_cm3": 4.21}, "thermal_conductivity": {"method": "Calculated by the harmonic theory of Allen and Feldman, in r²SCAN+rVV10 without spin, by our plane-wave PAW DFT code. That relaxed the cell's atoms again at its volume, to 0.003 eV/Å, and found its force constants by perturbation theory, at 300 eV and Γ. They were interpolated to 4×4×4 wavevectors. The long-ranged forces of the Born charges are left out in this cell, where the filled and empty levels at that k-point, which may be a defect's, lie within 0.5 eV, and the levels there are smeared by 0.05 eV. A mode's diffusivity sums its couplings to the others by the heat flux, and we gave that sum's delta function a Gaussian's standard deviation of 0.42 meV, which is four spacings of the lower half of the modes. The modes have Bose–Einstein statistics, and the structure is frozen at every temperature. Anharmonicity, the long free paths of sound waves, any electrons' heat and a film's interfaces are left out.", "known_error": "It usually reads low, and it failed its check on changes. For about 35 chalcogenide glasses and films at room temperature, it gave a median of about 0.75 of the measured value, and 0.6 to 1.15 for eight in ten. Most bulk selenides read about 0.7, as did Ge₂Sb₂Te₅, the best-measured film, while one laboratory's films and two Te-rich glasses mostly read high. It followed the changes among bulk Ge–Ga–Se glasses, but among like tellurides it did worse than assuming none. Other temperatures are unchecked, and many such glasses soften or crystallise below 600 K.", "at_300_k_w_per_m_k": 0.129, "along_x_y_and_z_at_300_k_w_per_m_k": [0.113, 0.121, 0.153], "by_temperature_w_per_m_k": {"100 K": 0.117, "150 K": 0.124, "200 K": 0.127, "250 K": 0.128, "300 K": 0.129, "400 K": 0.13, "500 K": 0.13, "600 K": 0.131}}, "notes_on_the_results": {"caution": ["Some or all of this glass's cells have partly unmixed, into domains about as wide as a cell. So the values can depend on the cell's size, and needn't be a uniform glass's. "]}, "run_times": ["r²SCAN+rVV10 relaxation, perturbation theory and Allen–Feldman sums in our DFT code (103 atoms): 666 s on 16 vCPUs (AMD EPYC)."]}